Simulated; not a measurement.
{"formula": "La5Co4", "space_group": "C2/m", "property": "orbital make-up of the electronic states", "method": {"name": "r²SCAN, with Löwdin's projections of the states", "program": "our DFT code", "known_error": "In our tests on 61 crystals, our DFT code and VASP agreed within 0.05 eV on a centre and 1 point on a share nine times in ten, but another choice of orbitals often changes a share by 10 to 60% of itself, and typically moves a centre by 0.1 eV, or by 0.3 for an early metal's d and 0.7 for a metal's p."}, "notes": ["Our DFT code projects the states on free atoms' orbitals, made orthogonal by Löwdin's method, and our own script averages over energy, so counts and shares are approximate.", "A shell's centre is the mean energy of the middle 80% of its filled states, over all its element's atoms, and its marks are the means around their 10% and 90% points. Its count includes its share of the bonds, so a formally empty shell has one too.", "Energies are from the Fermi level, and states are counted down to −12 eV, or −17 for La 5d. A shell may have gaps between its marks, so its centre is a mean and needn't be a level. Weight in a distant band can pull a mark far out, and the centre too.", "Densities of states are of both spins, and are converged to about 5%, except beside narrow peaks and in dips. Those at the Fermi level are averaged over about 0.1 eV, so beside a steep edge they take in its tail.", "The rest of the states lies in shells that aren't named, such as most elements' outer s, or in no orbital, as between the atoms. Most metals' empty p shells aren't projected on, so their neighbours' counts and shares take in part of that weight.", "The d shell of La is wide enough to take in part of the neighbours' states, so its weight in the filled states and at the Fermi level can be too high.", "The f shell of La is empty in the free atom, so its count is mixed in from other states, and its weight in the filled states and at the Fermi level depends much on the projection.", "The remaining notes are on the crystal's structure and ground state.", "r²SCAN puts the magnetic metals Cr, Fe and Co too low in energy beside many of their compounds, so one that has been made can seem unstable, most of all where that element is among its competing phases.", "r²SCAN can give a metal moments that are too large, or that the real one lacks, and can choose the wrong order."], "caution": "The crystal's structure or ground state is in some doubt; see the notes after the results.", "values": {"filled_shells": {"La 5d": {"electrons_per_atom": 2.4, "centre_eV": -1.59, "lower_mark_eV": -3.3, "upper_mark_eV": -0.3}, "La 4f": {"electrons_per_atom": 0.2, "centre_eV": -1.27, "lower_mark_eV": -2.8, "upper_mark_eV": -0.2}, "Co 3d": {"electrons_per_atom": 7.8, "centre_eV": -2.07, "lower_mark_eV": -3.5, "upper_mark_eV": -0.8}}, "states_at_the_fermi_level_per_eV_per_atom": 0.75, "mean_states_per_eV_per_atom_in_ranges_from_the_fermi_level": {"−1.5 to 0 eV": 1.22, "−0.3 to 0 eV": 0.78, "0 to 0.3 eV": 0.96, "0 to 1.5 eV": 1.29}, "shares_at_the_fermi_level_percent": {"La 5d": 55, "Co 3d": 26, "La 4f": 5, "the rest": 14}, "states_at_the_fermi_level_per_eV_per_atom_of_its_element": {"La 5d": 0.74, "La 4f": 0.069, "Co 3d": 0.44}}, "structure": {"cell": {"a": 12.201, "b": 3.973, "c": 10.079, "beta": 110.08}, "sites": [["La", "2a", 0, 0, 0], ["La", "4i", 0.1059, 0, 0.3924], ["La", "4i", 0.225, 0, 0.8227], ["Co", "4i", 0.4272, 0, 0.3927], ["Co", "4i", 0.4521, 0, 0.1824]], "relaxed_in": "r²SCAN", "starting_structure": "a calculated one from the Alexandria database"}, "ground_state": {"method": "r²SCAN", "program": "our DFT code", "energy_above_hull_meV_per_atom": 121, "magnetic_order": "antiferromagnetic"}, "notes_on_the_results": {"notes": ["Within 1.5 eV of the Fermi level the density of states, per eV and atom and averaged over about 0.1 eV, is highest (1.57) at the lower end of that range. Within 1.5 eV of the Fermi level it is lowest (0.74) at −0.05 eV.", "The remaining notes are on the crystal's structure and ground state.", "The crystal's relaxation moved far from the starting structure.", "In its magnetic order, a distortion strains the crystal by up to 0.7% and shifts atoms by up to 0.04 Å, which is averaged out in the structure that is given."]}, "run_times": {"this_property": ["Our DFT code, r²SCAN single point with density of states (18 atoms, 120 k-points, 693-point k-mesh for the density of states, spin-polarised): 3.9 min on 16 vCPUs (AMD EPYC)."]}}